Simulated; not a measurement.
{"formula": "SrCrRuP2", "space_group": "I-4m2", "property": "orbital make-up of the electronic states", "method": {"name": "r²SCAN, with Löwdin's projections of the states", "program": "our DFT code", "known_error": "In our tests on 61 crystals, our DFT code and VASP agreed within 0.05 eV on a centre and 1 point on a share nine times in ten, but another choice of orbitals often changes a share by 10 to 60% of itself, and typically moves a centre by 0.1 eV, or by 0.3 for an early metal's d and 0.7 for a metal's p."}, "notes": ["Our DFT code projects the states on free atoms' orbitals, made orthogonal by Löwdin's method, and our own script averages over energy, so counts and shares are approximate.", "A shell's centre is the mean energy of the middle 80% of its filled states, over all its element's atoms, and its marks are the means around their 10% and 90% points. Its count includes its share of the bonds, so a formally empty shell has one too.", "Energies are from the Fermi level, and states are counted down to −12 eV, or −17 for Cr 3d and P 3p. A shell may have gaps between its marks, so its centre is a mean and needn't be a level. Weight in a distant band can pull a mark far out, and the centre too.", "Densities of states are of both spins, and are converged to about 5%, except beside narrow peaks and in dips. Those at the Fermi level are averaged over about 0.1 eV, so beside a steep edge they take in its tail.", "The rest of the states lies in shells that aren't named, such as most elements' outer s, or in no orbital, as between the atoms. Most metals' empty p shells aren't projected on, so their neighbours' counts and shares take in part of that weight.", "The empty d shell of Sr is projected on for the shares, and not for the counts.", "The d shell of Sr is wide enough to take in part of the neighbours' states, so its weight at the Fermi level can be too high.", "The remaining notes are on the crystal's structure and ground state.", "r²SCAN can give a metal moments that are too large, or that the real one lacks, and can choose the wrong order."], "structure": {"cell": {"a": 3.985, "c": 11.664}, "sites": [["Sr", "2a", 0, 0, 0], ["Cr", "2c", 0, 0.5, 0.25], ["Ru", "2d", 0, 0.5, 0.75], ["P", "4e", 0, 0, 0.3547]], "relaxed_in": "r²SCAN", "starting_structure": "a calculated one from the Alexandria database"}, "values": {"filled_shells": {"Cr 3d": {"electrons_per_atom": 5.2, "centre_eV": -2.35, "lower_mark_eV": -5.4, "upper_mark_eV": -0.8}, "Ru 4d": {"electrons_per_atom": 7.5, "centre_eV": -3.01, "lower_mark_eV": -5.8, "upper_mark_eV": -0.9}, "P 3p": {"electrons_per_atom": 3.9, "centre_eV": -4.17, "lower_mark_eV": -5.7, "upper_mark_eV": -1.6}}, "states_at_the_fermi_level_per_eV_per_atom": 0.32, "mean_states_per_eV_per_atom_in_ranges_from_the_fermi_level": {"−1.5 to 0 eV": 0.63, "−0.3 to 0 eV": 0.3, "0 to 0.3 eV": 0.38, "0 to 1.5 eV": 0.61}, "shares_at_the_fermi_level_percent": {"Ru 4d": 33, "Cr 3d": 23, "P 3p": 22, "Sr 4d": 12, "the rest": 10}, "states_at_the_fermi_level_per_eV_per_atom_of_its_element": {"Sr 4d": 0.19, "Cr 3d": 0.37, "Ru 4d": 0.52, "P 3p": 0.18}}, "ground_state": {"method": "r²SCAN", "program": "our DFT code", "energy_above_hull_meV_per_atom": 0, "magnetic_order": "antiferromagnetic"}, "notes_on_the_results": {"notes": ["Within 1.5 eV of the Fermi level the density of states, per eV and atom and averaged over about 0.1 eV, is highest (1.39) at +1.35 eV. Within 1.5 eV of the Fermi level it is lowest (0.30) at −0.15 eV."]}, "run_times": {"this_property": ["Our DFT code, r²SCAN single point with density of states, 2 runs (10 atoms, 243 k-points, 1,734-point k-mesh for the density of states, spin-polarised): 30 to 32 s each on 16 vCPUs (AMD EPYC).", "Of these, the runs added for the analysis of the shells (methods run: r²SCAN) used 8.0 vCPU-minutes.", "Of these, the runs added for the analysis of the Fermi level (methods run: r²SCAN) used 8.5 vCPU-minutes.", "A calculation may also rest on runs that weren't added for it."]}}